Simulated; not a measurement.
{"series": "On chlorides, heavier halides and chlorinated surfaces, a metal atom takes 1 dmae in exchange for the surface's halide", "what_changes": "the surface", "about": "These values are gathered from the members' own records, and the series may have further members that aren't given here. A pair of members is compared in the methods that have both. The methods disagree on it if two put it in opposite orders, each by more than any stated margin, and it's otherwise too close to tell if one is within that margin. Signs are counted likewise. A percentage is null where the mean size is within the margin. Agreement between methods doesn't show that they're right.", "quantities": [{"quantity": "the energy to take up the last ligand from its acid, in eV"}, {"quantity": "the energy for the atom to leave with its ligands, in eV"}, {"quantity": "the energy of the whole removal from this site, in eV"}, {"quantity": "the energy of the whole removal from the bulk crystal, in eV", "methods_and_checks": ["A model of a step in thermal atomic layer etching. Materials and reagents are varied systematically, so this pair needn't be a known or workable etch. Each value is the energy of its equation's right side less the left, so a large positive one is a very unfavourable step. What isn't in square brackets is a gas. Each gas is the one written molecule, though some would condense or form dimers, as those of Al and Ga do strongly. Plane-wave PAW DFT, with no zero-point terms. Learned potentials proposed the structures, r²SCAN+rVV10 converged them, and any other method is a single point on those. RPBE has no dispersion term, so can put a state that dispersion binds, as it does a large adsorbed molecule, far too high. This sort missed our check against the temperatures at which chlorosilanes and TiCl₄ begin to etch fluoride powders, which tests only an order. Over 17 cases, the energy of an atom's whole removal from one flat face in r²SCAN+rVV10 put 28 of 38 like pairs (74%) in the measured order, where the mark was 75% and chance gives 50%. Those cases rest on seven slabs, and no other ligand or sort of surface was tested. With two or more ligands on the atom, one search alone can miss a far lower form. "], "members": [{"member": "CoCl₂(10-14)", "note": "[Co's share of the crystal] + Hdmae → CoCl(dmae) + HCl. It doesn't depend on the face. Its own record lists a doubt.", "r²SCAN+rVV10": 2.17, "HSE06-D3(BJ)": 2.34, "rev-vdW-DF2": 1.75, "RPBE": 0.94, "ωB97M-V": 2.34}, {"member": "CuCl(110)", "note": "[Cu's share of the crystal] + Hdmae → Cu(dmae) + HCl. It doesn't depend on the face. Its own record lists a doubt.", "r²SCAN+rVV10": 3.42, "HSE06-D3(BJ)": 3.56, "rev-vdW-DF2": 2.98, "RPBE": 2.37, "ωB97M-V": 3.28}, {"member": "CuCl₂(001)", "note": "[Cu's share of the crystal] + Hdmae → CuCl(dmae) + HCl. It doesn't depend on the face.", "r²SCAN+rVV10": 1.68, "HSE06-D3(BJ)": 1.85, "rev-vdW-DF2": 1.43, "RPBE": 0.67}, {"member": "LaCl₃(10-10)", "note": "[La's share of the crystal] + Hdmae → LaCl₂(dmae) + HCl. It doesn't depend on the face.", "r²SCAN+rVV10": 3.13, "HSE06-D3(BJ)": 3.35, "rev-vdW-DF2": 2.8, "RPBE": 1.5, "ωB97M-V": 3.4}, {"member": "MgCl₂(10-14)", "note": "[Mg's share of the crystal] + Hdmae → MgCl(dmae) + HCl. It doesn't depend on the face.", "r²SCAN+rVV10": 2.68, "HSE06-D3(BJ)": 2.79, "rev-vdW-DF2": 2.4, "RPBE": 1.7, "ωB97M-V": 2.69}, {"member": "NiCl₂(10-14)", "note": "[Ni's share of the crystal] + Hdmae → NiCl(dmae) + HCl. It doesn't depend on the face.", "r²SCAN+rVV10": 2.21, "HSE06-D3(BJ)": 2.32, "rev-vdW-DF2": 1.74, "RPBE": 0.9, "ωB97M-V": 2.32}], "agreement": {"margin": 0.03, "all methods but RPBE": {"on_each_member's_sign": {"agree": 6, "disagree": 0}, "on_each_pair's_order": {"agree": 13, "disagree": 1, "too_close_to_tell": 1}}, "all methods": {"on_each_member's_sign": {"agree": 6, "disagree": 0}, "on_each_pair's_order": {"agree": 12, "disagree": 3}}, "HSE06-D3(BJ) against r²SCAN+rVV10": {"on_each_member's_sign": {"agree": 6, "disagree": 0}, "on_each_pair's_order": {"agree": 14, "disagree": 0, "too_close_to_tell": 1}, "mean_difference": 0.153, "mean_absolute_difference_as_percent_of_the_mean_size": 6.0, "mean_absolute_difference_in_changes_between_members_as_percent_of_their_mean_size": 6.3}, "rev-vdW-DF2 against r²SCAN+rVV10": {"on_each_member's_sign": {"agree": 6, "disagree": 0}, "on_each_pair's_order": {"agree": 14, "disagree": 0, "too_close_to_tell": 1}, "mean_difference": -0.365, "mean_absolute_difference_as_percent_of_the_mean_size": 14.3, "mean_absolute_difference_in_changes_between_members_as_percent_of_their_mean_size": 13.9}, "ωB97M-V against r²SCAN+rVV10": {"on_each_member's_sign": {"agree": 5, "disagree": 0}, "on_each_pair's_order": {"agree": 8, "disagree": 1, "too_close_to_tell": 1}, "mean_difference": 0.084, "mean_absolute_difference_as_percent_of_the_mean_size": 5.1, "mean_absolute_difference_in_changes_between_members_as_percent_of_their_mean_size": 28.7}, "RPBE against r²SCAN+rVV10": {"on_each_member's_sign": {"agree": 6, "disagree": 0}, "on_each_pair's_order": {"agree": 13, "disagree": 2}, "mean_difference": -1.2, "mean_absolute_difference_as_percent_of_the_mean_size": 47.2, "mean_absolute_difference_in_changes_between_members_as_percent_of_their_mean_size": 35.9}}}]}